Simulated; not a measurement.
{"formula": "Ti3Ni4P4", "space_group": "Pm", "property": "surface energy and work function", "of": {"face": "(1 0 0)", "terminations": ["Ti, with Ni at 0.68 Å and 2 P at 1.29 Å beneath it as cut", "Ni, with P at 0.54 Å beneath it as cut"]}, "method": {"name": "r²SCAN on a slab", "program": "dft", "known_error": "In our r²SCAN tests, work functions were 0.2 eV too low on average and up to 0.7 (37 faces of 16 crystals), and five elements' mean surface energies within 21% of measurement; compounds' are untested."}, "notes": ["The slab has no spin, so any moment that Ni would take up at the face is left out.", "The surface stress is rough: in our test on one face of a metal, it went from 0.8 to 1.9 N/m with the mesh and the thickness.", "The cut breaks 12.5 Ti–Ni (2.76 to 2.82 Å), 8.3 Ni–Ni (2.58 Å), 8.3 Ni–P (2.28 to 2.31 Å), 8.3 Ti–P (2.48 Å) and 4.2 Ti–Ti (3.14 Å) bonds per nm², for the two new faces together.", "The slab's two sides differ, so its energy and stress are their means, and any pair of numbers is in the order of the terminations.", "The slab is bare and stoichiometric. A learned potential (PET-OMat) chose its cut and starting positions, from which r²SCAN relaxed it, with its middle held. A reconstruction may have been missed, and no other thickness was tried."], "structure": {"cell": {"a": 5.988, "b": 3.542, "c": 6.785, "beta": 90.17}, "sites": [["Ti", "1a", 0, 0, 0], ["Ti", "1a", 0.4955, 0, 0.85], ["Ti", "1b", 0.5505, 0.5, 0.4887], ["Ni", "1a", 0.3922, 0, 0.2319], ["Ni", "1a", 0.8859, 0, 0.6092], ["Ni", "1b", 0.1685, 0.5, 0.7271], ["Ni", "1b", 0.6647, 0.5, 0.1121], ["P", "1a", 0.2579, 0, 0.5403], ["P", "1a", 0.7781, 0, 0.2955], ["P", "1b", 0.2845, 0.5, 0.0544], ["P", "1b", 0.7908, 0.5, 0.7966]], "relaxed_in": "r²SCAN", "starting_structure": "a calculated one from the Open Quantum Materials Database", "slab": {"atoms": 22, "thickness_A": 12.0, "surface_cell": {"a": 3.54, "b": 6.79, "gamma": 90.0}}}, "values": {"mean_surface_energy_J_per_m2": 1.78, "work_function_eV": [2.87, 4.89], "mean_tensile_surface_stress_averaged_over_directions_N_per_m": -0.3, "outer_atoms_move_out_from_slab_middle_A": [{"Ti": -0.18}, {"Ni": -0.25}]}, "ground_state": {"method": "r²SCAN", "program": "dft", "energy_above_hull_meV_per_atom": 0, "magnetic_order": "none"}, "notes_on_the_results": {"notes": ["Another cut of this face gives 1.71 J/m², as the mean of its two sides."]}, "run_times": {"this_property": ["The learned potential PET-OMat, first guess at the structure, which DFT may not use (11 atoms): 11 s on 4 vCPUs (Intel Xeon).", "The learned potential PET-OMat, screening and relaxations of candidate slabs, 3 runs (at most 112 atoms): from 61 s (1 face) to 6.3 min (14 faces) on 16 vCPUs (AMD EPYC), summing to 8.6 min.", "r²SCAN relaxation in a fixed cell, 6 runs (cell with vacuum, 5 steps): from 33 s (22 atoms, 66 k-points) to 1.9 min (33 atoms, 44 k-points) on 16 vCPUs, summing to 7.1 min.", "r²SCAN single point, 12 runs: from 16 s (11 atoms, 1,408 k-points) to 4.3 min (66 atoms, 48 k-points, cell with vacuum) on 16 vCPUs, summing to 18 min.", "Together these used 8.9 vCPU-hours.", "These runs were for 6 cuts of its faces together."]}}